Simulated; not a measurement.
{"formula": "Sr2TbRuO6", "space_group": "P2_1/c", "property": "electric field gradients and quadrupole couplings", "method": {"name": "r²SCAN", "program": "our DFT code", "known_error": "In our tests on 74 crystals, none a known magnet or with a U, 83 quadrupole couplings lay typically 10% from the measured ones, but small ones can be far off, and in four salts with nearly degenerate d orbitals Fe's Mössbauer splittings were mostly 1.6 to 3 times too large."}, "notes": ["The gradients are for atoms at rest. Vzz is the tensor's principal value of largest size. A coupling is the size of eQVzz/h, for the isotope's tabulated quadrupole moment Q (Stone, IAEA, INDC(NDS)-0833, 2021). A site's number counts its element's sites in the structure's order.", "The gradients are those of the magnetic state, whose order, uneven filling of the orbitals or slight distortion can give a site a gradient or an asymmetry that the structure's symmetry forbids. Where it makes a site's atoms differ, the largest is given. An NQR line leaves out the hyperfine field of that order, which would split it.", "Any hyperfine field from the 4f moments of Tb is left out.", "The remaining notes are on the crystal's structure and ground state.", "Tb is calculated as trivalent, with its 4f electrons held in the core, so their moment and levels are left out. Its PAW file is pslibrary's, regenerated with an added f projector that was set by agreement with VASP.", "Tb's filled 4f level can really lie above the anions' bands, and narrow the gap greatly.", "r²SCAN can choose the wrong magnetic order, or give one to a crystal that really has none."], "caution": "Some of these results are doubtful; see the notes after them.", "values": {"sites": {"Sr": {"Vzz_1e21_V_per_m2": -4.4, "asymmetry": 0.41, "isotope": "87Sr", "quadrupole_coupling_size_MHz": 32.4, "highest_NQR_line_MHz": 5.33}, "Tb": {"Vzz_1e21_V_per_m2": null}, "Ru": {"Vzz_1e21_V_per_m2": 0.56, "asymmetry": 0.84, "isotope": "101Ru", "quadrupole_coupling_size_MHz": 6.26, "highest_NQR_line_MHz": 1.7}, "O1": {"Vzz_1e21_V_per_m2": 5.57, "asymmetry": 0.2, "Vzz_axis": "towards a neighbouring Ru", "isotope": "17O", "quadrupole_coupling_size_MHz": 3.45, "highest_NQR_line_MHz": 1.03}, "O2": {"Vzz_1e21_V_per_m2": 5.42, "asymmetry": 0.29, "Vzz_axis": "towards a neighbouring Ru", "isotope": "17O", "quadrupole_coupling_size_MHz": 3.35, "highest_NQR_line_MHz": 0.989}, "O3": {"Vzz_1e21_V_per_m2": 5.61, "asymmetry": 0.32, "Vzz_axis": "towards a neighbouring Ru", "isotope": "17O", "quadrupole_coupling_size_MHz": 3.47, "highest_NQR_line_MHz": 1.02}}}, "structure": {"cell": {"a": 5.777, "b": 5.828, "c": 9.99, "beta": 124.94}, "sites": [["Sr", "4e", 0.259, 0.0357, 0.7507], ["Tb", "2a", 0, 0, 0], ["Ru", "2d", 0.5, 0, 0.5], ["O", "4e", 0.1931, 0.019, 0.2677], ["O", "4e", 0.2703, 0.698, 0.0386], ["O", "4e", 0.3459, 0.23, 0.0408]], "relaxed_in": "r²SCAN", "starting_structure": "a measured one from the Crystallography Open Database"}, "ground_state": {"method": "r²SCAN", "program": "our DFT code", "energy_above_hull_meV_per_atom": 0, "magnetic_order_without_4f_moments": "antiferromagnetic"}, "notes_on_the_results": {"notes": ["In 10²¹ V/m², Vzz comes out as +2.04 (asymmetry 0.50) at Tb. That isn't given as a value, since the 4f electrons are frozen as a round shell, which leaves out their own gradient.", "By Löwdin's projections, O1's p orbital along the axis of Vzz holds 1.55 electrons, and the two across it 1.70 each on average; O2's p orbital along the axis of Vzz holds 1.55 electrons, and the two across it 1.70 each on average; O3's p orbital along the axis of Vzz holds 1.55 electrons, and the two across it 1.70 each on average. These counts move charge from anions to cations, so they compare only between sites with like neighbours, and to about 0.03 electron. In our tests an imbalance of under 0.2 electron followed the gradient poorly.", "Where the asymmetry is near 1, Vzz's sign and axis say little.", "The remaining notes are on the crystal's structure and ground state.", "Without a U, the gap in r²SCAN of a compound with moments on an open d shell can be several times too narrow.", "The ground state leaves out spin–orbit coupling, which is strong on Ru, and can change or remove the moments, and with them the order and any gap."]}, "run_times": {"this_property": ["Our DFT code, r²SCAN single point with electric field gradients (20 atoms, 150 k-points, spin-polarised): 41 s on 16 vCPUs (AMD EPYC).", "Our DFT code, r²SCAN single point (20 atoms, 150 k-points, spin-polarised): 45 s on 16 vCPUs (AMD EPYC).", "Together these used 23 vCPU-minutes."]}}